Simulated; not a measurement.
{"formula": "YNi4As2", "space_group": "P4_2/mnm", "property": "surface energy and work function", "of": {"face": "(2 1 1)", "termination": "Ni, with NiAs at 0.12 Å beneath it as cut"}, "method": {"name": "r²SCAN on a slab", "program": "dft", "known_error": "In our r²SCAN tests, work functions were 0.2 eV too low on average and up to 0.7 (37 faces of 16 crystals), and five elements' mean surface energies within 21% of measurement; compounds' are untested."}, "notes": ["The slab has no spin, so any moment that Ni would take up at the face is left out.", "The surface stress is rough: in our test on one face of a metal, it went from 0.8 to 1.9 N/m with the mesh and the thickness.", "The slab is bare and stoichiometric. A learned potential (PET-OMat) chose its cut and starting positions, from which r²SCAN relaxed it. A reconstruction may have been missed, and no other thickness was tried."], "values": {"surface_energy_J_per_m2": 1.4, "work_function_eV": 4.21, "tensile_surface_stress_averaged_over_directions_N_per_m": 1.5, "outer_atoms_move_out_from_slab_middle_A": {"Ni": -0.3}}, "structure": {"cell": {"a": 7.217, "c": 3.729}, "sites": [["Y", "2a", 0, 0, 0], ["Ni", "8i", 0.1539, 0.5872, 0], ["As", "4f", 0.2812, 0.2812, 0]], "relaxed_in": "r²SCAN", "starting_structure": "a calculated one from the Materials Project", "slab": {"atoms": 70, "thickness_A": 12.2, "surface_cell": {"a": 8.12, "b": 10.38, "gamma": 109.3}}}, "ground_state": {"method": "r²SCAN", "program": "dft", "energy_above_hull_meV_per_atom": 9, "magnetic_order": "none"}, "notes_on_the_results": {"notes": ["The cut breaks 17.6 Y–Ni (3.18 Å), 15.1 Ni–Ni (2.55 to 2.64 Å), 12.6 Ni–As (2.38 to 2.39 Å) and 7.5 Y–As (2.87 to 2.91 Å) bonds per nm², for the two new faces together."]}, "run_times": {"this_property": ["The learned potential PET-OMat, first guess at the structure, which DFT may not use (14 atoms): 10 s on 4 vCPUs (Intel Xeon).", "The learned potential PET-OMat, screening and relaxations of candidate slabs, 3 runs (at most 112 atoms): from 55 s (1 face) to 6.2 min (11 faces) on 16 vCPUs (AMD EPYC), summing to 9.5 min.", "r²SCAN relaxation in a fixed cell (70 atoms, 20 k-points, cell with vacuum, 4 steps): 7 s on one H100 GPU.", "r²SCAN relaxation in a fixed cell, 3 runs (cell with vacuum, 5 steps): from 51 s (28 atoms, 50 k-points) to 83 s (56 atoms, 25 k-points) on 16 vCPUs (AMD EPYC), summing to 3.4 min.", "r²SCAN single point, 6 runs: from 26 s (14 atoms, 1,080 k-points) to 3.0 min (70 atoms, 42 k-points, cell with vacuum) on 16 vCPUs (AMD EPYC), summing to 9.9 min.", "r²SCAN single point, 2 runs (14 atoms): 78 s (1,170 k-points) and 14 min (1,134 k-points) on 4 vCPUs (AMD EPYC).", "Together these used 7.1 vCPU-hours and 7 s of an H100.", "These runs were for 4 cuts of its faces together."]}}